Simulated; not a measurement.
{"material": "amorphous Ge₃₂Si₂₆Ti₂₂Ta₂₀ oxide", "nominal_atomic_percent": {"Ge": 10.32, "O": 67.74, "Si": 8.39, "Ta": 6.45, "Ti": 7.1}, "how_its_cells_were_made": "The learned potential PET-MAD-S 1.6 cooled 6 melts of about 98 atoms (starting temperature 3600 to 4100 K) at 79 to 89 K/ps, with its pressure corrected to DFT's, to 45% of their starting temperature, and then to 300 K in a few ps. VASP, in r²SCAN+rVV10 without spin, then relaxed each glass's atoms and volume at 0 K. Springs kept the hot anions from pairing. So fast a quench leaves more disorder than a real glass has, and the composition may really crystallise or unmix.", "cell": "Number 3 of 6. One cell's values scatter about the glass's.", "atoms_in_the_cell": {"Ge": 10, "O": 67, "Si": 9, "Ta": 6, "Ti": 7}, "structure": {"method": "A learned potential's quench, last relaxed in r²SCAN+rVV10 by our DFT code.", "cubic_cell_side_angstrom": 11.133, "positions_angstrom": {"Ge": [[0.54, 1.69, 10.69], [1.35, 0.56, 8.11], [9.22, 2.71, 0.89], [0.85, 8.56, 4.72], [4.01, 1.33, 7.12], [1.43, 6.25, 0.85], [1.93, 8.78, 7.87], [0.08, 5.51, 5.58], [8.7, 6.4, 7.45], [5.86, 10.94, 5.08]], "O": [[5.06, 7.32, 9.44], [0.45, 6.9, 4.58], [0.37, 7.64, 0.54], [4.47, 9.95, 4.71], [5.41, 7.65, 1.42], [8.59, 7.96, 6.61], [2.85, 6.94, 1.6], [10.55, 3.03, 10.83], [8.2, 8.14, 4.0], [0.83, 5.03, 1.94], [9.68, 5.75, 3.12], [4.75, 5.07, 1.53], [10.62, 9.43, 4.07], [2.3, 8.81, 3.81], [8.84, 7.89, 1.57], [6.78, 2.83, 2.0], [0.17, 4.21, 4.4], [8.4, 4.35, 8.5], [7.26, 10.0, 5.52], [8.7, 0.22, 3.3], [4.72, 9.87, 10.29], [2.47, 0.54, 6.78], [1.63, 1.81, 9.35], [1.4, 5.46, 6.71], [5.7, 2.76, 10.64], [7.25, 9.58, 10.82], [5.03, 5.21, 5.91], [7.57, 7.13, 10.25], [4.09, 9.89, 2.05], [3.66, 8.99, 7.87], [6.09, 7.62, 5.53], [6.13, 0.93, 3.79], [7.1, 9.83, 2.29], [1.96, 5.46, 10.52], [1.84, 10.18, 0.43], [10.87, 0.87, 7.54], [7.46, 5.57, 1.4], [5.88, 0.39, 0.91], [5.94, 3.44, 7.79], [10.34, 10.04, 1.42], [8.87, 2.01, 8.86], [3.54, 1.39, 0.49], [0.33, 4.3, 8.74], [4.08, 1.22, 8.85], [5.49, 0.64, 6.56], [10.01, 5.56, 11.13], [1.09, 9.04, 6.38], [10.0, 8.83, 10.06], [3.65, 4.85, 8.18], [0.96, 1.49, 1.21], [9.88, 3.3, 2.36], [6.94, 5.71, 4.05], [3.81, 2.92, 6.44], [1.33, 10.08, 8.88], [4.48, 6.57, 3.68], [6.18, 9.33, 8.17], [9.74, 6.46, 8.88], [8.82, 10.54, 8.37], [8.56, 1.15, 0.93], [6.65, 0.98, 9.33], [10.59, 0.37, 10.13], [6.19, 4.96, 10.03], [8.13, 3.62, 10.93], [6.96, 6.32, 7.84], [9.6, 5.45, 6.26], [1.61, 7.3, 8.68], [2.56, 0.25, 3.32]], "Si": [[10.76, 4.55, 2.91], [4.64, 4.16, 7.06], [3.38, 9.99, 3.53], [6.42, 6.42, 9.37], [5.61, 6.25, 4.81], [4.34, 6.57, 2.06], [9.74, 0.68, 8.69], [7.51, 8.41, 5.49], [4.84, 8.87, 8.96]], "Ta": [[9.32, 7.31, 10.89], [7.15, 2.98, 9.18], [5.78, 9.51, 0.99], [6.29, 4.21, 0.85], [1.87, 5.42, 8.58], [9.16, 9.64, 2.87]], "Ti": [[7.25, 10.37, 9.2], [8.12, 6.48, 2.85], [4.88, 1.09, 10.47], [7.15, 0.9, 2.25], [0.19, 9.53, 0.04], [9.87, 4.54, 9.58], [2.42, 0.4, 1.49]]}}, "density": {"method": "The volume that VASP's r²SCAN+rVV10 gave after the learned potential's quench.", "known_error": "It was 4% from the measured density (root mean square) in 45 oxide glasses and dense films.", "g_per_cm3": 4.18}, "thermal_conductivity": {"method": "Calculated by the harmonic theory of Allen and Feldman, in r²SCAN+rVV10 without spin, by our plane-wave PAW DFT code. That relaxed the cell's atoms again at its volume, to 0.003 eV/Å, and found its force constants by perturbation theory, at 500 eV and Γ. They were interpolated to 4×4×4 wavevectors, with the long-ranged forces of the Born charges. A mode's diffusivity sums its couplings to the others by the heat flux, and we gave that sum's delta function a Gaussian's standard deviation of 1.3 meV, which is four spacings of the lower half of the modes. The modes have Bose–Einstein statistics, and the structure is frozen at every temperature. Anharmonicity, the long free paths of sound waves, any electrons' heat and a film's interfaces are left out.", "known_error": "It usually reads low, and it failed its check on films. For about 55 bulk oxide glasses at room temperature, it gave a median 0.8 of the measured value, and 0.65 to 1.1 for eight in ten. About a quarter of those were measured as diffusivities, which we multiplied by our own heat capacities. For 19 oxide and nitride films the median was 0.8 too, but that range was 0.5 to 1.6, and it predicted the changes between one laboratory's films no better than assuming none. In–Zn and In–Ga–Zn oxides read 0.45 to 0.75, and no oxide of Hf or Zr could be checked. Other temperatures are nearly unchecked, and the cold values can be much lower still, as Si₃N₄'s was at 100 K.", "at_300_k_w_per_m_k": 0.642, "along_x_y_and_z_at_300_k_w_per_m_k": [0.661, 0.659, 0.606], "by_temperature_w_per_m_k": {"100 K": 0.346, "150 K": 0.461, "200 K": 0.54, "250 K": 0.598, "300 K": 0.642, "400 K": 0.702, "500 K": 0.739, "600 K": 0.763}}, "dielectric_response": {"method": "Perturbation theory in r²SCAN+rVV10 by our DFT code, on a shifted 2×2×2 mesh, with the ions' part from the harmonic modes at Γ. One soft mode can dominate that part in a cell.", "known_error": "These weren't themselves checked against measurements. In 356 oxide cells both constants were a median 2% above those of a method in VASP, whose static constant erred by about 25% against measured oxides. That one was 1.6 to 1.8 times too high for five of nine films with much La or Zr, and only 0.4 to 0.6 of the four highest measured constants, those of Nb₂O₅, SrTa₂O₆, LaLuO₃ and a bismuth borate.", "electronic_dielectric_constant": 3.23, "static_dielectric_constant": 10.0, "mean_born_charges_e": {"Ge": 3.56, "O": -1.98, "Si": 3.65, "Ta": 5.5, "Ti": 4.44}}, "run_times": ["r²SCAN+rVV10 relaxation, perturbation theory with a field and Allen–Feldman sums in our DFT code (99 atoms): 574 s on 16 vCPUs (AMD EPYC)."]}